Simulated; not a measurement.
{"material": "amorphous Hf₀.₇Ti₀.₃O₂ on Si₃Ge", "family": "amorphous insulators on silicon, germanium and other cubic channels", "design": {"channel": "Si3Ge", "host": "Hf", "guest": "Ti", "share": 0.3, "nitrogen": 0}, "what": "one periodic stack of amorphous Hf₀.₇Ti₀.₃O₂ and Si₃Ge(001), with two interfaces", "formula": "Hf26Ti11Ge24O90Si64", "method": "A stack is periodic, with two abrupt interfaces on Si₃Ge(001), and has no native oxide, interlayer, hydrogen or fixed charge. The insulator has just enough extra anions to take the electrons of the faces' cut bonds. The channel is an unstrained, ordered cell of eight atoms, and not a random alloy. The insulator was melted and quenched between the faces by the learned potential PET-MAD, with every mass set to 25 u, under restraints that keep the channel whole, its back bonds free of anions, the anions apart and the film unpolarised. Then r²SCAN relaxed it for up to about eight steps at one k-point, with the channel's inner planes held, and lined up the two sides by the potentials at their atoms. The insulator's edges are medians over 6 cells of the glass alone, which PET-MAD quenched and r²SCAN relaxed. They are from PBE0 with 1/ε∞ of exact exchange, in one snapshot of PET-MAD's zero-point and 300 K vibrations. The channel's edges are HSE06's at r²SCAN's lattice, with the valence edge raised as spin–orbit coupling raises r²SCAN's. The code is our DFT code, but for the channel's lattice and spin–orbit shift and the glass's ε∞, which are VASP's.", "check_against_measurements": {"summary": "This method failed its check, against internal photoemission from one group on 12 channels and photoemission from seven groups on silicon. Between channels, a change in the insulator's conduction edge over the channel's valence edge was 0.68 eV off (root mean square), where 0.5 was allowed and predicting no change gives 0.70. A change of insulator was 0.69 eV off for electrons, against 0.64, and 0.87 for holes, against 0.92. Without silica, both were about twice as far off as predicting no change. Against internal photoemission, the conduction edges of insulators other than silica lay 0.5 eV too low on silicon, on average, and 0.5 eV too high on germanium. Barriers for holes were 0.7 eV too high on average, and Al₂O₃'s and HfO₂'s on silicon 0.9 to 2.3 eV too high. Nine of the alloy channels weren't compared, SiGe among them. The channel's gap, which the barrier for electrons subtracts, is unchecked, as are the density, the permittivity and the bonds.", "properties": {}}, "caveats": ["The potential feels no long-range field, and it sets where the ions near the interface end up, and so the interface's dipole. Melting eight pairs again in r²SCAN moved their mean barriers by up to 0.7 eV, and the standard errors leave that out.", "A stack has a gap if r²SCAN gives it over 0.3 eV at its one k-point. The others are averaged in, and the mean is unsound if they are the majority.", "By our own rule, a cell is partly crystallised if its cations' strongest Bragg peak is over half a perfect crystal's. Glassy ones have 0.15 to 0.4 of it, and some lie between.", "The hybrid's gaps of these glasses can miss those of real films by about 2 eV either way. Silica's is 9.9 eV against a measured 8.9 (Afanas'ev and Stesmans, 2000)."], "against_photoemission": "This very pair wasn't compared. In the check's HfO₂ on Si, the insulator's conduction edge over the channel's valence edge is 0.65 eV below the median of 3 series of measurements (whose values span 0.1 eV), and the barrier for holes is 1.12 eV above the median of 6 series of measurements (whose values span 0.6 eV). In the check's Hf₀.₇Si₀.₃O₂ on Si, the insulator's conduction edge over the channel's valence edge is 0.37 eV below the median of 2 series of measurements (whose values span 0.5 eV), and the barrier for holes is 1.20 eV above the median of 2 series of measurements (whose values span 0.6 eV). In the check's Hf₀.₉Si₀.₁O₂ on Si, the insulator's conduction edge over the channel's valence edge is 0.25 eV below one group's measured value, and the barrier for holes is 0.63 eV above one group's measured value. This design may miss by another amount.", "this_stack": {"electron_barrier_ev": 0.867, "hole_barrier_ev": 3.508, "r2scan_gap_at_one_k_point_ev": 0.454}, "mean_of_all_stacks": {"electron_barrier_ev": 0.998, "hole_barrier_ev": 3.378, "percent_with_a_gap": 80.0}, "partly_crystallised": false, "strongest_bragg_peak_of_the_cations": 0.34, "mean_atom_of_the_channel_faces": {"bonds_to_insulator_anions": 2.125, "bonds_to_insulator_cations": 0.062, "bonds_along_the_face": 0.0, "share_with_under_four_bonds": 0.062}, "largest_force_left_ev_angstrom": 0.179, "quench_ps": 13.8, "structure_from_learned_potential": {"lattice_angstrom": [[10.99, 0.0, 0.0], [0.0, 10.99, 0.0], [0.0, 0.0, 28.986]], "sites_fractional": [["Si", 0.0256, 0.0241, 0.4763], ["Si", 0.2321, 0.2307, 0.4735], ["Si", 0.9781, 0.4825, 0.4708], ["Si", 0.2767, 0.7697, 0.4728], ["Si", 0.4825, 0.9801, 0.4768], ["Si", 0.772, 0.2759, 0.4763], ["Si", 0.542, 0.512, 0.4779], ["Si", 0.7324, 0.7358, 0.4764], ["Ge", 0.124, 0.3726, 0.4268], ["Si", 0.3817, 0.128, 0.4296], ["Ge", 0.1246, 0.8733, 0.4289], ["Si", 0.3854, 0.6192, 0.4316], ["Ge", 0.6305, 0.3717, 0.4257], ["Si", 0.8786, 0.1283, 0.4308], ["Ge", 0.6253, 0.876, 0.4289], ["Si", 0.8761, 0.6323, 0.4276], ["Si", 0.998, 0.2483, 0.3793], ["Ge", 0.253, 0.0029, 0.3803], ["Si", 0.0004, 0.7518, 0.38], ["Ge", 0.2547, 0.5023, 0.3812], ["Si", 0.5001, 0.2498, 0.38], ["Ge", 0.753, 0.0032, 0.3815], ["Si", 0.5007, 0.7477, 0.3806], ["Ge", 0.7537, 0.5046, 0.3785], ["Si", 0.1236, 0.1264, 0.3318], ["Si", 0.3764, 0.3736, 0.3318], ["Si", 0.1236, 0.6264, 0.3318], ["Si", 0.3764, 0.8736, 0.3318], ["Si", 0.6236, 0.1264, 0.3318], ["Si", 0.8764, 0.3736, 0.3318], ["Si", 0.6236, 0.6264, 0.3318], ["Si", 0.8764, 0.8736, 0.3318], ["Si", 0.9986, 0.0014, 0.2854], ["Si", 0.2514, 0.2486, 0.2854], ["Si", 0.9986, 0.5014, 0.2854], ["Si", 0.2514, 0.7486, 0.2854], ["Si", 0.4986, 0.0014, 0.2854], ["Si", 0.7514, 0.2486, 0.2854], ["Si", 0.4986, 0.5014, 0.2854], ["Si", 0.7514, 0.7486, 0.2854], ["Ge", 0.1236, 0.3736, 0.238], ["Si", 0.3764, 0.1264, 0.238], ["Ge", 0.1236, 0.8736, 0.238], ["Si", 0.3764, 0.6264, 0.238], ["Ge", 0.6236, 0.3736, 0.238], ["Si", 0.8764, 0.1264, 0.238], ["Ge", 0.6236, 0.8736, 0.238], ["Si", 0.8764, 0.6264, 0.238], ["Si", 0.9986, 0.2486, 0.1896], ["Ge", 0.2514, 0.0014, 0.1896], ["Si", 0.9986, 0.7486, 0.1896], ["Ge", 0.2514, 0.5014, 0.1896], ["Si", 0.4986, 0.2486, 0.1896], ["Ge", 0.7514, 0.0014, 0.1896], ["Si", 0.4986, 0.7486, 0.1896], ["Ge", 0.7514, 0.5014, 0.1896], ["Si", 0.1236, 0.1264, 0.1422], ["Si", 0.3764, 0.3736, 0.1422], ["Si", 0.1236, 0.6264, 0.1422], ["Si", 0.3764, 0.8736, 0.1422], ["Si", 0.6236, 0.1264, 0.1422], ["Si", 0.8764, 0.3736, 0.1422], ["Si", 0.6236, 0.6264, 0.1422], ["Si", 0.8764, 0.8736, 0.1422], ["Si", 0.0027, 0.9998, 0.0964], ["Si", 0.2458, 0.2529, 0.0936], ["Si", 0.9957, 0.5029, 0.096], ["Si", 0.2525, 0.7502, 0.0946], ["Si", 0.4968, 0.0028, 0.0946], ["Si", 0.7534, 0.2492, 0.0952], ["Si", 0.4967, 0.503, 0.0941], ["Si", 0.7444, 0.753, 0.0958], ["Ge", 0.0935, 0.356, 0.0477], ["Si", 0.3804, 0.1347, 0.0458], ["Ge", 0.1229, 0.8757, 0.046], ["Si", 0.377, 0.6329, 0.0454], ["Ge", 0.6246, 0.3705, 0.0481], ["Si", 0.8801, 0.1225, 0.0502], ["Ge", 0.5967, 0.8543, 0.0476], ["Si", 0.8774, 0.6375, 0.0496], ["Si", 0.9895, 0.1894, 0.9851], ["Ge", 0.2848, 0.9751, 0.9995], ["Si", 0.9877, 0.7634, 0.9977], ["Ge", 0.2025, 0.5234, 0.0106], ["Si", 0.4929, 0.2683, 0.9965], ["Ge", 0.7505, 0.9767, 0.0104], ["Si", 0.4982, 0.7284, 0.982], ["Ge", 0.7415, 0.5177, 0.0023], ["O", 0.8512, 0.1823, 0.6795], ["O", 0.214, 0.5009, 0.9481], ["O", 0.5617, 0.1928, 0.9568], ["O", 0.3466, 0.8677, 0.5883], ["O", 0.7304, 0.0141, 0.9489], ["O", 0.4151, 0.3782, 0.9738], ["Hf", 0.8739, 0.9191, 0.9166], ["O", 0.0423, 0.691, 0.8481], ["O", 0.736, 0.4494, 0.7], ["Hf", 0.6986, 0.064, 0.6872], ["Hf", 0.3763, 0.4734, 0.9175], ["O", 0.0491, 0.2978, 0.7089], ["Hf", 0.2911, 0.6954, 0.7145], ["O", 0.8754, 0.3813, 0.4858], ["O", 0.1296, 0.1958, 0.9653], ["O", 0.032, 0.5375, 0.5183], ["Ti", 0.784, 0.5166, 0.6446], ["O", 0.375, 0.8221, 0.8263], ["O", 0.1002, 0.9228, 0.6143], ["O", 0.009, 0.9949, 0.8723], ["Hf", 0.3595, 0.1504, 0.8572], ["O", 0.9054, 0.3049, 0.9667], ["O", 0.5389, 0.7041, 0.8623], ["Hf", 0.5271, 0.7459, 0.7949], ["O", 0.9768, 0.9863, 0.5276], ["O", 0.5488, 0.4424, 0.5276], ["O", 0.1623, 0.8856, 0.8055], ["O", 0.8414, 0.3338, 0.7709], ["O", 0.4781, 0.361, 0.6905], ["Hf", 0.2147, 0.2478, 0.5859], ["O", 0.1326, 0.1246, 0.4884], ["O", 0.8035, 0.7522, 0.889], ["O", 0.2311, 0.5167, 0.7026], ["O", 0.754, 0.0067, 0.8618], ["O", 0.3127, 0.3238, 0.8826], ["Hf", 0.4399, 0.1913, 0.6591], ["O", 0.2516, 0.0609, 0.9027], ["O", 0.1412, 0.6662, 0.7578], ["O", 0.8944, 0.577, 0.7647], ["O", 0.547, 0.1258, 0.7163], ["O", 0.6281, 0.5109, 0.6136], ["Ti", 0.098, 0.1227, 0.9059], ["O", 0.4575, 0.8006, 0.7291], ["Hf", 0.962, 0.3058, 0.6438], ["Hf", 0.4534, 0.4625, 0.7472], ["O", 0.2565, 0.7518, 0.651], ["O", 0.0395, 0.1121, 0.7669], ["O", 0.0935, 0.6434, 0.9888], ["Hf", 0.5015, 0.961, 0.5945], ["O", 0.7125, 0.2522, 0.5271], ["Ti", 0.0385, 0.9751, 0.8091], ["O", 0.0793, 0.3813, 0.5949], ["Hf", 0.0688, 0.5017, 0.7304], ["O", 0.7864, 0.5055, 0.9406], ["Hf", 0.2226, 0.713, 0.8217], ["Hf", 0.213, 0.2222, 0.7612], ["O", 0.9589, 0.4883, 0.6657], ["Hf", 0.6626, 0.6414, 0.9085], ["O", 0.014, 0.2666, 0.8854], ["Ti", 0.983, 0.0058, 0.5899], ["O", 0.5797, 0.801, 0.9387], ["O", 0.7524, 0.2876, 0.8841], ["Hf", 0.6325, 0.1144, 0.9011], ["O", 0.6155, 0.6175, 0.7459], ["Hf", 0.1431, 0.3798, 0.8542], ["O", 0.6044, 0.0923, 0.6283], ["Ti", 0.8865, 0.3765, 0.9117], ["O", 0.3231, 0.1043, 0.6078], ["Hf", 0.8695, 0.6823, 0.8246], ["Ti", 0.2664, 0.7099, 0.5843], ["Ti", 0.7513, 0.4816, 0.76], ["O", 0.8597, 0.6074, 0.5891], ["Hf", 0.4175, 0.991, 0.7396], ["O", 0.2733, 0.2841, 0.5235], ["O", 0.1807, 0.197, 0.8329], ["O", 0.381, 0.8637, 0.9717], ["O", 0.5559, 0.4732, 0.8916], ["O", 0.5382, 0.2338, 0.8557], ["O", 0.3646, 0.5829, 0.5879], ["O", 0.4217, 0.6488, 0.9392], ["O", 0.8623, 0.8652, 0.9886], ["O", 0.3417, 0.3443, 0.7738], ["O", 0.5995, 0.4095, 0.7878], ["Hf", 0.4484, 0.471, 0.6313], ["O", 0.2982, 0.1428, 0.7043], ["O", 0.9114, 0.871, 0.7983], ["O", 0.3149, 0.3352, 0.6295], ["O", 0.7135, 0.7689, 0.8008], ["O", 0.4827, 0.0125, 0.8858], ["O", 0.7894, 0.0859, 0.7544], ["O", 0.2406, 0.7638, 0.8941], ["O", 0.9627, 0.0715, 0.948], ["O", 0.7673, 0.7868, 0.5273], ["O", 0.2394, 0.5456, 0.8624], ["O", 0.4363, 0.9749, 0.6649], ["Ti", 0.014, 0.5379, 0.5804], ["O", 0.6331, 0.6276, 0.4849], ["Hf", 0.7738, 0.7738, 0.5955], ["O", 0.2557, 0.8978, 0.7184], ["Hf", 0.4182, 0.8287, 0.897], ["O", 0.452, 0.6026, 0.6821], ["O", 0.7546, 0.5333, 0.8427], ["O", 0.5304, 0.3005, 0.6041], ["O", 0.8443, 0.9332, 0.6129], ["O", 0.6001, 0.8123, 0.6149], ["Hf", 0.1125, 0.6418, 0.9145], ["Hf", 0.2574, 0.9371, 0.6504], ["Hf", 0.5986, 0.7346, 0.688], ["O", 0.0453, 0.1607, 0.6074], ["O", 0.5285, 0.0081, 0.529], ["O", 0.6836, 0.893, 0.7056], ["O", 0.0045, 0.7852, 0.9391], ["O", 0.3739, 0.8798, 0.4812], ["O", 0.5551, 0.9406, 0.7877], ["O", 0.3768, 0.6196, 0.7784], ["Hf", 0.7351, 0.95, 0.7968], ["O", 0.3443, 0.0948, 0.7904], ["O", 0.0086, 0.4876, 0.892], ["O", 0.8109, 0.3655, 0.6085], ["O", 0.1072, 0.3962, 0.7867], ["Ti", 0.6485, 0.3624, 0.5704], ["Ti", 0.636, 0.3779, 0.8511], ["Ti", 0.9101, 0.207, 0.7425], ["O", 0.6213, 0.6205, 0.981], ["O", 0.1102, 0.6516, 0.5974], ["O", 0.7602, 0.6824, 0.661], ["O", 0.2321, 0.7225, 0.5221]]}, "structure_after_r2scan": {"lattice_angstrom": [[10.99, 0.0, 0.0], [0.0, 10.99, 0.0], [0.0, 0.0, 28.986]], "sites_fractional": [["Si", 0.0276, 0.0249, 0.4759], ["Si", 0.2325, 0.2292, 0.4725], ["Si", 0.9785, 0.4817, 0.4694], ["Si", 0.277, 0.7683, 0.4716], ["Si", 0.4814, 0.9773, 0.475], ["Si", 0.7753, 0.276, 0.4743], ["Si", 0.5417, 0.5124, 0.4766], ["Si", 0.7326, 0.7332, 0.4759], ["Ge", 0.1247, 0.3716, 0.4265], ["Si", 0.382, 0.1273, 0.4294], ["Ge", 0.1244, 0.8724, 0.4291], ["Si", 0.3851, 0.6182, 0.4314], ["Ge", 0.6303, 0.3713, 0.4253], ["Si", 0.8806, 0.1272, 0.4306], ["Ge", 0.6264, 0.8745, 0.4286], ["Si", 0.8771, 0.6324, 0.4278], ["Si", 0.9983, 0.248, 0.3787], ["Ge", 0.2526, 0.0029, 0.3799], ["Si", 0.0001, 0.7517, 0.3794], ["Ge", 0.2548, 0.5023, 0.3804], ["Si", 0.4998, 0.2493, 0.3793], ["Ge", 0.7536, 0.003, 0.3807], ["Si", 0.5007, 0.7468, 0.3802], ["Ge", 0.7543, 0.5051, 0.3782], ["Si", 0.1236, 0.1264, 0.3318], ["Si", 0.3764, 0.3736, 0.3318], ["Si", 0.1236, 0.6264, 0.3318], ["Si", 0.3764, 0.8736, 0.3318], ["Si", 0.6236, 0.1264, 0.3318], ["Si", 0.8764, 0.3736, 0.3318], ["Si", 0.6236, 0.6264, 0.3318], ["Si", 0.8764, 0.8736, 0.3318], ["Si", 0.9986, 0.0014, 0.2854], ["Si", 0.2514, 0.2486, 0.2854], ["Si", 0.9986, 0.5014, 0.2854], ["Si", 0.2514, 0.7486, 0.2854], ["Si", 0.4986, 0.0014, 0.2854], ["Si", 0.7514, 0.2486, 0.2854], ["Si", 0.4986, 0.5014, 0.2854], ["Si", 0.7514, 0.7486, 0.2854], ["Ge", 0.1236, 0.3736, 0.238], ["Si", 0.3764, 0.1264, 0.238], ["Ge", 0.1236, 0.8736, 0.238], ["Si", 0.3764, 0.6264, 0.238], ["Ge", 0.6236, 0.3736, 0.238], ["Si", 0.8764, 0.1264, 0.238], ["Ge", 0.6236, 0.8736, 0.238], ["Si", 0.8764, 0.6264, 0.238], ["Si", 0.9986, 0.2486, 0.1896], ["Ge", 0.2514, 0.0014, 0.1896], ["Si", 0.9986, 0.7486, 0.1896], ["Ge", 0.2514, 0.5014, 0.1896], ["Si", 0.4986, 0.2486, 0.1896], ["Ge", 0.7514, 0.0014, 0.1896], ["Si", 0.4986, 0.7486, 0.1896], ["Ge", 0.7514, 0.5014, 0.1896], ["Si", 0.1236, 0.1264, 0.1422], ["Si", 0.3764, 0.3736, 0.1422], ["Si", 0.1236, 0.6264, 0.1422], ["Si", 0.3764, 0.8736, 0.1422], ["Si", 0.6236, 0.1264, 0.1422], ["Si", 0.8764, 0.3736, 0.1422], ["Si", 0.6236, 0.6264, 0.1422], ["Si", 0.8764, 0.8736, 0.1422], ["Si", 0.002, 0.9977, 0.0971], ["Si", 0.2471, 0.2535, 0.0948], ["Si", 0.9979, 0.4989, 0.0956], ["Si", 0.2527, 0.7506, 0.0938], ["Si", 0.4976, 0.0007, 0.0944], ["Si", 0.754, 0.2475, 0.0955], ["Si", 0.4983, 0.5013, 0.094], ["Si", 0.744, 0.7524, 0.0957], ["Ge", 0.0952, 0.3482, 0.0466], ["Si", 0.381, 0.138, 0.0475], ["Ge", 0.1181, 0.8738, 0.0459], ["Si", 0.3722, 0.6249, 0.0444], ["Ge", 0.6264, 0.3676, 0.0473], ["Si", 0.8753, 0.1151, 0.0505], ["Ge", 0.5939, 0.8507, 0.046], ["Si", 0.8783, 0.6349, 0.0503], ["Si", 0.9961, 0.1763, 0.9893], ["Ge", 0.2648, 0.9969, 0.0025], ["Si", 0.9866, 0.7582, 0.9972], ["Ge", 0.1997, 0.515, 0.0095], ["Si", 0.4937, 0.2646, 0.9964], ["Ge", 0.7489, 0.9693, 0.0102], ["Si", 0.5053, 0.7039, 0.9839], ["Ge", 0.7484, 0.5111, 0.0029], ["O", 0.8539, 0.1761, 0.6773], ["O", 0.2095, 0.4902, 0.9466], ["O", 0.5625, 0.1894, 0.9563], ["O", 0.3462, 0.8653, 0.5856], ["O", 0.7268, 0.0057, 0.9481], ["O", 0.415, 0.3739, 0.973], ["Hf", 0.8717, 0.9145, 0.9165], ["O", 0.0387, 0.6854, 0.8474], ["O", 0.7302, 0.446, 0.6983], ["Hf", 0.703, 0.0561, 0.6838], ["Hf", 0.3743, 0.4681, 0.917], ["O", 0.0528, 0.2901, 0.7071], ["Hf", 0.2883, 0.6942, 0.7127], ["O", 0.8752, 0.3834, 0.4865], ["O", 0.1425, 0.1543, 0.9715], ["O", 0.0357, 0.5377, 0.5166], ["Ti", 0.7842, 0.5113, 0.6422], ["O", 0.3709, 0.8171, 0.8281], ["O", 0.1013, 0.9144, 0.6109], ["O", 0.0046, 0.9895, 0.871], ["Hf", 0.3599, 0.149, 0.852], ["O", 0.9223, 0.294, 0.9663], ["O", 0.5369, 0.7013, 0.8632], ["Hf", 0.5219, 0.7446, 0.7958], ["O", 0.9757, 0.9843, 0.5269], ["O", 0.548, 0.4398, 0.5263], ["O", 0.1594, 0.881, 0.8046], ["O", 0.8437, 0.3299, 0.768], ["O", 0.48, 0.3578, 0.6874], ["Hf", 0.2164, 0.2432, 0.5831], ["O", 0.134, 0.1245, 0.4907], ["O", 0.8006, 0.7502, 0.8889], ["O", 0.2217, 0.5211, 0.6981], ["O", 0.7506, 0.0036, 0.8601], ["O", 0.3157, 0.3193, 0.8802], ["Hf", 0.4444, 0.1884, 0.6559], ["O", 0.2451, 0.0556, 0.8924], ["O", 0.139, 0.6664, 0.7566], ["O", 0.8897, 0.5755, 0.7642], ["O", 0.551, 0.1199, 0.7126], ["O", 0.6294, 0.5056, 0.6115], ["Ti", 0.0954, 0.1085, 0.9073], ["O", 0.4564, 0.7965, 0.7281], ["Hf", 0.9647, 0.3013, 0.6422], ["Hf", 0.4609, 0.4635, 0.7435], ["O", 0.2603, 0.7517, 0.6493], ["O", 0.0372, 0.1074, 0.7659], ["O", 0.0907, 0.6358, 0.9874], ["Hf", 0.5021, 0.9554, 0.5917], ["O", 0.7151, 0.2488, 0.5251], ["Ti", 0.0349, 0.9698, 0.8077], ["O", 0.0794, 0.3765, 0.5931], ["Hf", 0.0657, 0.5038, 0.7293], ["O", 0.7955, 0.4947, 0.9418], ["Hf", 0.2211, 0.7079, 0.8215], ["Hf", 0.2144, 0.2251, 0.7554], ["O", 0.9552, 0.4814, 0.6657], ["Hf", 0.6625, 0.635, 0.9053], ["O", 0.0309, 0.2545, 0.8872], ["Ti", 0.9834, 0.0014, 0.5891], ["O", 0.5644, 0.7962, 0.9422], ["O", 0.7592, 0.2864, 0.8828], ["Hf", 0.6287, 0.1071, 0.9006], ["O", 0.6147, 0.615, 0.7454], ["Hf", 0.1469, 0.3745, 0.8513], ["O", 0.6057, 0.0855, 0.6258], ["Ti", 0.8922, 0.369, 0.9128], ["O", 0.3267, 0.1008, 0.6051], ["Hf", 0.8667, 0.6812, 0.8236], ["Ti", 0.2668, 0.7082, 0.5823], ["Ti", 0.751, 0.4757, 0.7576], ["O", 0.8619, 0.6034, 0.5886], ["Hf", 0.4195, 0.9881, 0.736], ["O", 0.2767, 0.2856, 0.522], ["O", 0.1887, 0.2052, 0.8246], ["O", 0.3436, 0.907, 0.9626], ["O", 0.5557, 0.4663, 0.8916], ["O", 0.5422, 0.2303, 0.8541], ["O", 0.3692, 0.5845, 0.586], ["O", 0.4131, 0.6426, 0.9416], ["O", 0.8586, 0.8562, 0.9876], ["O", 0.3424, 0.3472, 0.7673], ["O", 0.6023, 0.4072, 0.7871], ["Hf", 0.4492, 0.4673, 0.628], ["O", 0.3006, 0.1386, 0.6996], ["O", 0.9077, 0.8662, 0.7963], ["O", 0.3156, 0.3333, 0.6259], ["O", 0.7083, 0.7667, 0.8016], ["O", 0.4807, 0.0112, 0.8839], ["O", 0.7883, 0.0807, 0.752], ["O", 0.2345, 0.7552, 0.8939], ["O", 0.9605, 0.0631, 0.9491], ["O", 0.7689, 0.7847, 0.5271], ["O", 0.2393, 0.5402, 0.8612], ["O", 0.4375, 0.9666, 0.6621], ["Ti", 0.0167, 0.5341, 0.5781], ["O", 0.6324, 0.6271, 0.4864], ["Hf", 0.7749, 0.77, 0.5948], ["O", 0.2554, 0.897, 0.7162], ["Hf", 0.4059, 0.8319, 0.9015], ["O", 0.4516, 0.5955, 0.6811], ["O", 0.7517, 0.5364, 0.8453], ["O", 0.5312, 0.2955, 0.6015], ["O", 0.845, 0.9296, 0.6141], ["O", 0.6006, 0.8067, 0.6131], ["Hf", 0.1083, 0.6339, 0.9138], ["Hf", 0.2579, 0.9366, 0.6478], ["Hf", 0.5972, 0.7304, 0.687], ["O", 0.0481, 0.1543, 0.6069], ["O", 0.5309, 0.0053, 0.527], ["O", 0.6836, 0.8874, 0.7051], ["O", 0.0034, 0.7802, 0.9387], ["O", 0.3734, 0.8774, 0.4824], ["O", 0.5514, 0.9374, 0.7864], ["O", 0.3755, 0.6165, 0.7766], ["Hf", 0.7311, 0.9468, 0.7953], ["O", 0.3479, 0.0951, 0.7855], ["O", 0.0088, 0.4768, 0.8889], ["O", 0.8126, 0.3602, 0.6072], ["O", 0.1074, 0.4007, 0.7842], ["Ti", 0.6493, 0.3574, 0.5675], ["Ti", 0.6383, 0.373, 0.8509], ["Ti", 0.9106, 0.1997, 0.7402], ["O", 0.6258, 0.6072, 0.9783], ["O", 0.113, 0.6452, 0.5975], ["O", 0.7582, 0.6764, 0.6599], ["O", 0.2289, 0.7199, 0.5208]]}, "definitions": "The barrier for holes is the channel's valence edge less the insulator's, and that for electrons is the insulator's conduction edge less the channel's. By our own rule, the glass's valence edge passes over one filled level for every 20 anions, which in oxides usually puts it 0.2 to 0.7 eV under the highest, and with nitrogen can put it further. Its conduction edge passes over up to as many empty levels that are spread over fewer than ten atoms.", "run_times": ["r²SCAN and HSE06 on the channel's crystal in our DFT code (8 atoms): 120 s on 16 vCPUs (Intel Xeon).", "melt, quench and vibrations of the glass with PET-MAD, 6 runs (99 atoms): 1,071 to 1,687 s each on 4 vCPUs (AMD EPYC, Intel Xeon).", "r²SCAN relaxation of the glass in our DFT code, 6 runs (99 atoms): 210 to 593 s each on 16 vCPUs (AMD EPYC).", "levels of the glass in our DFT code, once with HSE06 and twice with dielectric-dependent PBE0, 6 runs (99 atoms): 359 to 707 s each on 16 vCPUs (AMD EPYC, Intel Xeon).", "melt and quench of the insulator on the channel with PET-MAD, 10 runs (215 atoms): 552 to 2,892 s each on 16 vCPUs (AMD EPYC, Intel Xeon).", "r²SCAN relaxation of the stack in our DFT code, 10 runs (215 atoms): 190 to 513 s each on 16 vCPUs (AMD EPYC, Intel Xeon)."]}